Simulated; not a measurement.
{"formula": "BiGaSe", "space_group": "P3m1", "property": "orbital make-up of the electronic states", "method": {"name": "r²SCAN+rVV10, with Löwdin's projections of the states", "program": "our DFT code", "known_error": "In our tests on 61 crystals, our DFT code and VASP agreed within 0.05 eV on a centre and 1 point on a share nine times in ten, but another choice of orbitals often changes a share by 10 to 60% of itself, and typically moves a centre by 0.1 eV, or by 0.3 for an early metal's d and 0.7 for a metal's p."}, "notes": ["Our DFT code projects the states on free atoms' orbitals, made orthogonal by Löwdin's method, and our own script averages over energy, so counts and shares are approximate.", "A shell's centre is the mean energy of the middle 80% of its filled states, over all its element's atoms, and its marks are the means around their 10% and 90% points. Its count includes its share of the bonds, so a formally empty shell has one too.", "Energies are from the Fermi level, and states are counted down to −17 eV. A shell may have gaps between its marks, so its centre is a mean and needn't be a level. Weight in a distant band can pull a mark far out, and the centre too.", "Densities of states are of both spins, and are converged to about 5%, except beside narrow peaks and in dips. Those at the Fermi level are averaged over about 0.1 eV, so beside a steep edge they take in its tail.", "The rest of the states lies in shells that aren't named, such as most elements' outer s, or in no orbital, as between the atoms.", "These states are calculated without spin–orbit coupling, which would split Bi 6p and Se 4p."], "structure": {"cell": {"a": 3.616, "c": 7.4}, "sites": [["Bi", "1a", 0, 0, 0], ["Ga", "1a", 0, 0, 0.3661], ["Se", "1b", "1/3", "2/3", 0.5341]], "relaxed_in": "r²SCAN+rVV10", "starting_structure": "a calculated one from the Alexandria database"}, "values": {"filled_shells": {"Bi 6s": {"electrons_per_atom": 1.9, "centre_eV": -10.71, "lower_mark_eV": -11.9, "upper_mark_eV": -6.5}, "Bi 6p": {"electrons_per_atom": 3.0, "centre_eV": -2.31, "lower_mark_eV": -5.3, "upper_mark_eV": -0.7}, "Ga 4s": {"electrons_per_atom": 1.1, "centre_eV": -7.02, "lower_mark_eV": -13.4, "upper_mark_eV": -2.7}, "Ga 4p": {"electrons_per_atom": 1.8, "centre_eV": null, "lower_mark_eV": null, "upper_mark_eV": -1.8}, "Se 4p": {"electrons_per_atom": 4.4, "centre_eV": -3.62, "lower_mark_eV": -6.9, "upper_mark_eV": -1.6}}, "states_at_the_fermi_level_per_eV_per_atom": 0.16, "mean_states_per_eV_per_atom_in_ranges_from_the_fermi_level": {"−1.5 to 0 eV": 0.26, "−0.3 to 0 eV": 0.16, "0 to 0.3 eV": 0.16, "0 to 1.5 eV": 0.18}, "shares_at_the_fermi_level_percent": {"Bi 6p": 87, "Bi 6s": 3, "Se 4p": 3, "Ga 4p": 3, "the rest": 3}, "states_at_the_fermi_level_per_eV_per_atom_of_its_element": {"Bi 6s": 0.017, "Bi 6p": 0.42, "Ga 4s": 0.002, "Ga 4p": 0.015, "Se 4p": 0.017}}, "ground_state": {"method": "r²SCAN+rVV10", "program": "our DFT code", "energy_above_hull_meV_per_atom": 76, "magnetic_order": "none"}, "notes_on_the_results": {"notes": ["Part of Ga 4p lies far down, among the s bands, which pull its lower mark down to −13.9 eV, and can pull its centre too, which comes out at −5.66 eV, so neither is given as a value.", "Within 1.5 eV of the Fermi level the density of states, per eV and atom and averaged over about 0.1 eV, is highest (0.73) at the lower end of that range. Within 1.5 eV of the Fermi level it is lowest (0.16) at −0.15 eV.", "The remaining notes are on the crystal's structure and ground state.", "The crystal's relaxation began in space group Cm with 3 atoms in the primitive cell, and ended within 0.03 Å of the higher symmetry of space group P3m1."]}, "run_times": {"this_property": ["Our DFT code, r²SCAN+rVV10 single point with density of states (3 atoms, 605 k-points, 3,969-point k-mesh for the density of states): 23 s on 16 vCPUs (AMD EPYC)."]}}